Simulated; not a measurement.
{"formula": "Ba2(TeO2)(TeO3)", "space_group": "Pm", "property": "Pockels effect", "method": {"name": "r²SCAN perturbation theory for χ⁽²⁾, the Raman tensors, the Born charges and the vibrations at Γ, in a clamped cell at 0 K and at low optical frequency", "program": "The DFT code, with our own scripts for combining those by Veithen, Gonze and Ghosez's formula", "known_error": "In our tests on three crystals whose gaps in r²SCAN are under 1.5 eV, CdSe's r was 0.9 times the measured one, GaAs's 1.4 times, and CuCl's had the wrong sign."}, "notes": ["r is in Voigt's notation, with x along a, y along b and z normal to both. Symmetry gives the entries that aren't listed, and all change sign in the inverted crystal.", "Each largest value is over all polarisations of the light and directions of the field. The field's sense, which isn't given, is the one that makes r positive, and its parts' signs follow that.", "A field E changes the refractive index n by −n³rE/2.", "The electrons' and the ions' parts are given for the six largest entries only.", "The values leave out spin–orbit coupling."], "values": {"largest_r_pm_per_V": 1.53, "largest_n3r_pm_per_V": 11.5, "largest_n3r_over_the_permittivity_along_the_field_pm_per_V": 1.17, "of_the_largest_r": {"light_polarised": "at θ = 49° from z and φ = 180° from x", "field": "at θ = 6° from z and φ = 180° from x", "electrons_part_pm_per_V": 0.09, "ions_part_pm_per_V": 1.44, "clamped_permittivity_along_the_field": 9.86, "vibrations_that_give_most": [{"frequency_cm-1": 356, "part_pm_per_V": 0.55, "kinetic_energy": "87% on O and 13% on Te"}, {"frequency_cm-1": 52, "part_pm_per_V": 0.29, "kinetic_energy": "87% on Te"}, {"frequency_cm-1": 115, "part_pm_per_V": 0.29, "kinetic_energy": "52% on Ba, 35% on Te and 13% on O"}]}, "r_pm_per_V": {"r23": -1.04, "r42": 0.91, "r13": 0.82, "r53": -0.79, "r33": 0.64, "r62": -0.42, "r31": 0.4, "r11": -0.28, "r51": 0.17, "r21": -0.13}, "electrons_parts_pm_per_V": {"r23": -0.55, "r42": -0.61, "r13": 0.26, "r53": 0.08, "r33": 0.37, "r62": 0.13}, "ions_parts_pm_per_V": {"r23": -0.49, "r42": 1.51, "r13": 0.56, "r53": -0.87, "r33": 0.26, "r62": -0.55}, "refractive_indices_for_light_polarised": {"at θ = 8° from z and φ = 180° from x": 1.911, "along b": 1.999, "at θ = 82° from z and φ = 0° from x": 2.025}}, "structure": {"cell": {"a": 4.557, "b": 5.973, "c": 7.169, "beta": 107.08}, "sites": [["Ba", "1a", 0, 0, 0], ["Ba", "1b", 0.3273, 0.5, 0.6427], ["Te", "1a", 0.7165, 0, 0.4633], ["Te", "1b", 0.604, 0.5, 0.1764], ["O", "1a", 0.2917, 0, 0.4289], ["O", "2c", 0.4915, 0.2592, 0.9894], ["O", "2c", 0.8311, 0.2358, 0.642]], "relaxed_in": "r²SCAN", "starting_structure": "a calculated one from the Alexandria database"}, "ground_state": {"method": "r²SCAN", "program": "dft", "energy_above_hull_meV_per_atom": 83, "magnetic_order": "none"}, "notes_on_the_results": {"notes": ["The electrons' response keeps r²SCAN's own gap, which is about 0.8 eV on its k-mesh, though a mesh can miss the band edges. The cell is clamped, as above its acoustic resonances, so the part that a piezoelectric strain adds is left out.", "The product n³r is largest for about the same light and field as r.", "The ratio of n³r to the clamped permittivity along the field is largest for about the same light and field as r.", "The remaining notes are on the crystal's structure and ground state.", "The crystal's relaxation began in space group P1 with 9 atoms in the primitive cell, and ended within 0.03 Å of the higher symmetry of space group Pm.", "At its size, the gap in r²SCAN is typically 20 to 40% too narrow, by our tests, and can be under half the real one."]}, "run_times": {"this_property": ["r²SCAN DFPT Raman tensors and χ⁽²⁾ with their ground state (9 atoms, 80 k-points, 378-point k-mesh for the density and further k-points of its own for the field's response): 12 min on 16 vCPUs (Intel Xeon).", "r²SCAN DFPT Γ-point phonons, permittivity and Born charges with their ground state (9 atoms, 144 k-points, further k-points of its own for the field's response): 3.1 min on 16 vCPUs (Intel Xeon).", "Together these used 4.1 vCPU-hours."]}}